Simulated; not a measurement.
{"formula": "ZnInGaTeS3", "space_group": "P1", "property": "band gap under pressure", "method": {"name": "r²SCAN+rVV10, from cells of slightly less and more volume with the shape and atoms relaxed, at 0 K", "program": "dft", "known_error": "In our tests of r²SCAN on nine mostly stiff crystals without moments, the gap's dE/d ln V was on average 1.0 eV from the measured one and its dE/dP 7 meV per GPa, though a soft crystal's error per GPa can be many times that."}, "notes": ["The slopes leave out spin–orbit coupling, which can change them.", "The remaining notes are on the crystal's structure and ground state.", "The gap in r²SCAN+rVV10 is typically 20 to 30% too narrow, by our tests."], "values": {"gap_slope_with_pressure_meV_per_GPa": 62.1, "gap_slope_with_log_volume_eV": -2.68, "least_direct_gap_slope_with_log_volume_eV": -2.68, "hydrostatic_bulk_modulus_GPa": 43.1}, "structure": {"cell": {"a": 5.664, "b": 5.676, "c": 6.558, "alpha": 113.24, "beta": 113.09, "gamma": 92.3}, "sites": [["Zn", "1a", 0, 0, 0], ["In", "1a", 0.4849, 0.5231, 0.0073], ["Ga", "1a", 0.2627, 0.7867, 0.5229], ["Te", "1a", 0.8796, 0.3762, 0.3075], ["S", "1a", 0.116, 0.1196, 0.7438], ["S", "1a", 0.3606, 0.9047, 0.2647], ["S", "1a", 0.6156, 0.6595, 0.743]], "relaxed_in": "r²SCAN+rVV10", "starting_structure": "a calculated one from the Open Quantum Materials Database"}, "ground_state": {"method": "r²SCAN+rVV10", "program": "dft", "energy_above_hull_meV_per_atom": 49, "band_gap_eV": 1.91, "band_gap_with_spin_orbit_eV": 1.86, "magnetic_order": "none"}, "notes_on_the_results": {"notes": ["With 2% less and more volume (steps of 0.02 in ln V), and the shape and atoms relaxed, the pressure changes by +0.90 and −0.83 GPa, which is a bulk modulus of 43.1 GPa. Each 1% of volume changes a by 0.37%, b by 0.35% and c by 0.21%, and the angles too.", "The r²SCAN+rVV10 gap changes by +51 meV when squeezed and by −56 meV when stretched, so dE/d ln V is −2.68 eV and dE/dP is 62.1 meV per GPa.", "The gap stays direct, so the least direct gap has nearly the same slope."]}, "run_times": {"this_property": ["r²SCAN+rVV10 relaxation in a fixed cell, 9 runs (7 atoms, 294 k-points): from 13 s (1 step) to 36 s (5 steps) on 16 vCPUs (AMD EPYC), summing to 4.4 min.", "r²SCAN+rVV10 single point with band energies, 3 runs (7 atoms, 4×4×4 k-mesh, bands at 119 k-points): 8 s each on 16 vCPUs (AMD EPYC), summing to 24 s.", "Together these used 77 vCPU-minutes."]}}